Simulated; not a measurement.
{"formula": "Ba2(CN2)Br2", "space_group": "C2/m", "property": "spin–orbit splittings at the band edges", "method": {"name": "r²SCAN with spin–orbit coupling", "program": "dft", "known_error": "In our tests on 11 semiconductors with no atom heavier than tellurium, r²SCAN's split-off energies were typically 5% under the measured ones (in Carrier and Wei, arXiv:cond-mat/0403409), while its gaps are usually too narrow, and its spin splittings have had only one test against measurement (Sakano et al., arXiv:1205.3005)."}, "notes": ["The bands, and so the gap, were made self-consistent with spin–orbit coupling, with no atom moved.", "The crystal has an inversion, which with time reversal keeps every level twofold, so no band's spins are split.", "Coordinates of k are in the reciprocal axes of the conventional cell.", "The remaining notes are on the crystal's structure and ground state.", "The gap in r²SCAN+rVV10 is typically 20 to 30% too narrow, by our tests."], "structure": {"cell": {"a": 10.373, "b": 4.656, "c": 7.651, "beta": 96.46}, "sites": [["Ba", "4i", 0.3243, 0, 0.2152], ["C", "2a", 0, 0, 0], ["N", "4i", 0.1102, 0, 0.954], ["Br", "4i", 0.3666, 0, 0.6547]], "relaxed_in": "r²SCAN+rVV10", "starting_structure": "a calculated one, made by putting other elements into a structure from the Materials Project or the Crystallography Open Database and relaxing it with the learned potential PET-OMat"}, "values": {"r²SCAN_gap_without_the_coupling_eV": 4.39, "r²SCAN_gap_with_the_coupling_eV": 4.38, "valence_top_at": "near k = (0.92, 0, 0.33)", "conduction_bottom_at": "Γ", "valence_spin_splitting_meV": 0, "valence_spin_splitting_coefficient_α_eV_Å": 0, "conduction_spin_splitting_meV": 0, "conduction_spin_splitting_coefficient_α_eV_Å": 0}, "ground_state": {"method": "r²SCAN+rVV10", "program": "dft", "energy_above_hull_meV_per_atom": 0, "magnetic_order": "none"}, "notes_on_the_results": {"notes": ["Without the coupling, neither edge is a threefold level that lies clear of the other bands, so no split-off energy is given."]}, "run_times": {"this_property": ["r²SCAN single point, 2 runs (7 atoms): 5 s (60 k-points) and 10 s (225 k-points) on 4 vCPUs.", "r²SCAN single point with band energies, 3 runs (7 atoms, 60 k-points): from 7 s (bands at 25 k-points) to 12 s (bands at 106 k-points) on 4 vCPUs (AMD EPYC), summing to 27 s.", "r²SCAN+SOC single point with band energies (7 atoms, 60 k-points, with a search for the band edges over many further k-points): 14 s on 16 vCPUs (Intel Xeon).", "Together these used 6.5 vCPU-minutes."]}}